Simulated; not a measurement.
{"formula": "K2TcBr5Cl", "space_group": "I4mm", "property": "band gap", "method": {"name": "HSE06, without phonons or spin–orbit coupling", "program": "dft", "known_error": "In our one test on a magnet of a 4d or 5d metal HSE06's gap was about 2 eV wider than the measured one, and in 44 magnetic insulators of 3d metals it missed by 0.7 eV on average."}, "notes": ["Whether the gap is direct is judged in the zone of the magnetic cell, which is twice as large as the crystal's primitive cell and folds its bands.", "Excitations within a partly filled d shell can absorb light far below this gap.", "The remaining notes are on the crystal's structure and ground state.", "r²SCAN+rVV10 can choose the wrong magnetic order, or give one to a crystal that really has none."], "structure": {"cell": {"a": 7.259, "c": 10.075}, "sites": [["K", "4b", 0, 0.5, 0], ["Tc", "2a", 0, 0, 0.2481], ["Br", "2a", 0, 0, 0.4963], ["Br", "8c", 0.245, 0.245, 0.2499], ["Cl", "2a", 0, 0, 0.0136]], "relaxed_in": "r²SCAN+rVV10", "starting_structure": "a calculated one from the Alexandria database"}, "values": {"band_gap_eV": 2.61, "gap_type": "direct", "least_direct_gap_eV": 2.61}, "ground_state": {"method": "r²SCAN+rVV10", "program": "dft", "energy_above_hull_meV_per_atom": 8, "band_gap_eV": 1.76, "magnetic_order": "antiferromagnetic"}, "run_times": {"this_property": ["HSE06 single point with band energies (18 atoms, 16 k-points, bands at 4 k-points, spin-polarised): 63 s on 16 vCPUs (Intel Xeon)."]}}